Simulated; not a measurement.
{"formula": "MnPdRhSe4", "space_group": "Cm", "property": "magnetic ground state among collinear orders", "method": {"name": "r²SCAN", "program": "dft", "known_error": "On metals of V to Ni other than oxides and halides in our tests, it told rightly whether a magnet has a net moment or is an antiferromagnet in 82 of 96, made strong magnets' net moments 14% too large on average, and gave moments to 13 of 22 that have no magnetic order. Its competing phases and elements may have used any of our builds. Put on one zero, their energies agreed within 0.13 meV per atom in nine of ten, but about one magnetic run in fifty ended in another state."}, "notes": ["The moments are spins alone, and a site's is that within a sphere whose radius is about 0.4 of its atom's shortest bond.", "A label such as Se1 counts that element's sites, in the structure's order.", "Plain r²SCAN's moments in the antiferromagnetic metals that we tested were about right where the measured ones are large, but 1 to 2 μB too high where those are about 2 μB or less. Plain r²SCAN also gives moments, small or large, to many metals that have no magnetic order.", "Without a U, r²SCAN can turn an insulating sulfide or selenide with moments into a metal, as r²SCAN did GaV₄S₈ in our tests, though most such metals had no gap in HSE06 either."], "caution": "Some of these results are doubtful; see the notes after them.", "structure": {"cell": {"a": 13.092, "b": 3.756, "c": 6.523, "beta": 119.51}, "sites": [["Mn", "2a", 0, 0, 0], ["Pd", "2a", 0.2541, 0, 0.2731], ["Rh", "2a", 0.7443, 0, 0.7373], ["Se", "2a", 0.13, 0, 0.4772], ["Se", "2a", 0.3634, 0, 0.0305], ["Se", "2a", 0.6291, 0, 0.9611], ["Se", "2a", 0.869, 0, 0.548]], "relaxed_in": "r²SCAN", "starting_structure": "a calculated one from the Open Quantum Materials Database"}, "values": {"magnetic_order": "antiferromagnetic", "kind_of_order_is_decided_in_this_method": true, "net_moment_μB_per_formula_unit": 0.0, "site_moments_μB": {"Mn": [4.09, -4.09], "Se1": [0.05, -0.05], "Se3": [0.05, -0.05], "Se4": [0.09, -0.09]}, "list_of_orders": [{"order": "the ground state's order (spins opposed in none of the Mn–Mn pairs at 3.75 Å, none at 6.54 Å and all at 6.83 Å)", "energy_meV_per_magnetic_atom": -17.6}, {"order": "spins opposed in none of the Mn–Mn pairs at 3.75 Å, all at 6.54 Å and none at 6.83 Å", "energy_meV_per_magnetic_atom": -16.6}, {"order": "spins opposed in all of the Mn–Mn pairs at 3.75 Å, all at 6.54 Å and half at 6.83 Å", "energy_meV_per_magnetic_atom": -10.2}, {"order": "spins opposed in all of the Mn–Mn pairs at 3.75 Å, none at 6.54 Å and half at 6.83 Å", "energy_meV_per_magnetic_atom": -5.6}, {"order": "parallel spins", "energy_meV_per_magnetic_atom": 0}]}, "ground_state": {"method": "r²SCAN", "program": "dft", "energy_above_hull_meV_per_atom": 85}, "notes_on_the_results": {"notes": ["By their coarse meshes of k-points, the list's energies can be several meV off.", "Spins are parallel out to 6.52 Å, and opposed in all of the Mn–Mn pairs at 6.81 Å and in all at 6.85 Å. The spins form alternating (100) layers, 5.7 Å apart.", "This is the lowest state found from six collinear starts. The list's distances and energies, per Mn, are from rougher runs with fewer k-points, on the structure relaxed from parallel spins. With the two compared states relaxed and with the full k-points, this state lies 21 meV per Mn below parallel spins. The list leaves out further states, from +16.4 up.", "By our own fit to the orders' energies, the couplings compete. So a non-collinear order, which this search leaves out, may be lower."]}}